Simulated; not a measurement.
{"formula": "YbCd(OH)2Cl2", "space_group": "P3m1", "property": "relaxed structure and formation energy", "method": {"name": "r²SCAN+rVV10", "program": "dft", "known_error": "On layered crystals in our tests, it missed measured formation enthalpies by 0.08 eV per atom and volumes by 1.9% on average. Its competing phases and elements may have used any of our builds. Put on one zero, their energies agreed within 0.13 meV per atom in nine of ten, but about one magnetic run in fifty ended in another state."}, "notes": ["A learned potential took the relaxation's first steps, and DFT finished it. No distortion of lower symmetry was looked for, except any that an order of spins or orbitals brings, so the crystal may be unstable against one.", "The values with spin–orbit coupling rest on a further run, with no atom moved and the spins started along c. All the others leave it out.", "The hull is built from a list of measured and predicted phases of these elements, in the same method. Most of those were relaxed by a learned potential and then loosely by DFT, which in a few left the potential's cell as it was.", "The states at the Fermi level are averaged over about 0.1 eV.", "The formation energy leaves out zero-point energy, which matters with so much hydrogen.", "A label such as O1 counts that element's sites, in the structure's order.", "Our list of phases has no other structure of this formula, so none was compared.", "r²SCAN binds trivalent Yb too weakly, by about 0.6 eV for each Yb atom beyond its usual error, and divalent YbCl₂ by 0.4, in our tests against measurement.", "r²SCAN+rVV10 can give a metal moments that are too large, or that the real one lacks, and can choose the wrong order."], "caution": "Some of these results are doubtful; see the notes after them.", "values": {"formation_energy_eV_per_atom": -1.833, "energy_above_hull_meV_per_atom": 55, "cohesive_energy_eV_per_atom": 3.9, "band_gap_eV": 0.0, "states_at_fermi_level_per_eV_per_atom": 0.45, "unenhanced_sommerfeld_coefficient_mJ_per_K2_per_mol_of_atoms": 1.06, "density_g_per_cm3": 5.28, "volume_Å3_per_atom": 15.35, "magnetic_order": "ferromagnetic", "kind_of_order_is_decided_in_this_method": false, "net_moment_μB_per_formula_unit": 0.17, "formation_energy_with_spin_orbit_eV_per_atom": -1.828, "band_gap_with_spin_orbit_eV": 0.0, "states_at_fermi_level_with_spin_orbit_per_eV_per_atom": 0.61, "dimensions_of_bonding": 2, "is_polar": true, "nearest_neighbours_Å": {"O–H": 0.97, "Cd–O": 2.29, "Yb–O": 2.29, "H–Cl": 2.56}, "neighbours": {"Yb": "3 O at 2.29 Å and 4 Cl (3 at 2.81 and 1 at 2.98 Å)", "Cd": "3 O at 2.29 Å and 3 Cl at 2.84 Å [CdO₃Cl₃ octahedron, angles 79 to 112°; 1 more Cl at 3.30 Å]", "O1": "1 H at 0.97 Å and 3 Yb at 2.29 Å", "O2": "1 H at 0.97 Å and 3 Cd at 2.29 Å", "H1": "1 O at 0.97 Å, facing 3 Cl at 2.56 Å (O–H···Cl 121°)", "H2": "1 O at 0.97 Å, facing 3 Cl at 2.76 Å (O–H···Cl 127°)", "Cl1": "3 H at 2.56 Å (bonded to other atoms), 3 Cd at 2.84 Å and 1 Yb at 2.98 Å", "Cl2": "3 H at 2.76 Å (bonded to other atoms) and 3 Yb at 2.81 Å"}, "shortest_distances_of_other_pairs_Å": {"Yb–Yb": 3.79, "Cd–Cd": 3.79}, "lowest_mixture_of_other_formulas": [{"formula": "Yb(OH)2Cl", "space_group": "Pnma", "share_of_atoms": 0.75, "formation_energy_eV_per_atom": -2.16, "structure_is_from": "the Materials Project"}, {"formula": "CdCl2", "space_group": "R-3m", "share_of_atoms": 0.188, "formation_energy_eV_per_atom": -1.429, "structure_is_from": "the Materials Project"}, {"formula": "Cd", "share_of_atoms": 0.062}], "energy_above_that_mixture_meV_per_atom": 55}, "structure": {"cell": {"a": 3.794, "c": 9.846}, "sites": [["Yb", "1a", 0, 0, 0], ["Cd", "1b", "1/3", "2/3", 0.4861], ["O", "1c", "2/3", "1/3", 0.069], ["O", "1c", "2/3", "1/3", 0.5521], ["H", "1c", "2/3", "1/3", 0.1676], ["H", "1c", "2/3", "1/3", 0.6506], ["Cl", "1a", 0, 0, 0.3022], ["Cl", "1b", "1/3", "2/3", 0.8208]], "relaxed_in": "r²SCAN+rVV10", "before_relaxation": {"source": "a calculated one from the Open Quantum Materials Database", "space_group": "P3m1", "cell": {"a": 3.735, "c": 10.037}, "sites": [["Yb", "1a", 0, 0, 0], ["Cd", "1b", "1/3", "2/3", 0.495], ["O", "1c", "2/3", "1/3", 0.0738], ["O", "1c", "2/3", "1/3", 0.571], ["H", "1c", "2/3", "1/3", 0.1712], ["H", "1c", "2/3", "1/3", 0.6688], ["Cl", "1a", 0, 0, 0.3241], ["Cl", "1b", "1/3", "2/3", 0.8248]]}}, "notes_on_the_results": {"notes": ["Through its 3 O and 4 Cl, Yb shares edges with 6 Yb, and corners with 3 Cd. Through its 3 O and 3 Cl, Cd shares edges with 6 Cd, and corners with 3 Yb.", "The strongest bonds, judged by their lengths, form layers, and the shortest contact between those is H–Cl at 2.76 Å. Between atoms other than H it is Cd–Cl at 3.30 Å.", "The formation energy is relative to fcc Yb, hcp Cd, O₂ molecules, H₂ molecules and Cl₂ molecules.", "The magnetic order is undecided, since the lowest states are too close to rank with confidence.", "It has no gap, as the valence and conduction bands overlap, by at least 0.41 eV. r²SCAN puts ytterbium's filled 4f states too high, which often closes a gap, and then makes its magnetic order unreliable. In that functional the crystal's electrons nearly fill whole bands, so the real one may well be a semiconductor.", "Spin–orbit coupling's change in the states at the Fermi level is so large that it may come from a sharp peak in the density of states, and is then unreliable.", "Spin–orbit coupling takes its largest spin moment from 0.19 to 0.13 μB.", "Its moment on Yb probably comes from its 4f states lying too high, since divalent Yb has none."]}, "run_times": {"relaxation_and_ground_state": ["The learned potential PET-MAD, first guess at the structure, which DFT may not use (8 atoms): 13 s on 4 vCPUs (AMD EPYC).", "r²SCAN+rVV10 single point, 7 runs (8 atoms): from 8 s (144 k-points, light settings) to 21 s (144 k-points, spin-polarised, light settings) on 4 vCPUs (Intel Xeon), summing to 1.8 min.", "r²SCAN+rVV10 single point, 5 runs (16 atoms, spin-polarised, light settings): from 10 s to 17 s (both of those: 128 k-points) on 16 vCPUs (Intel Xeon), summing to 65 s.", "r²SCAN+rVV10 relaxation, 8 runs (spin-polarised): from 23 s (8 atoms, 400 k-points, 9 steps) to 82 s (16 atoms, 480 k-points, 5 steps) on 16 vCPUs (Intel Xeon), summing to 6.7 min.", "r²SCAN+rVV10 single point with band energies (8 atoms, 720 k-points, bands at 496 k-points, spin-polarised): 28 s on 16 vCPUs (AMD EPYC).", "r²SCAN+rVV10 single point with density of states (8 atoms, 144 k-points, 1,152-point k-mesh for the density of states, spin-polarised): 17 s on 16 vCPUs (Intel Xeon).", "r²SCAN+rVV10+SOC single point with density of states (8 atoms, 144 k-points, 1,152-point k-mesh for the density of states): 63 s on 16 vCPUs (Intel Xeon).", "Together these used 2.7 vCPU-hours."]}}